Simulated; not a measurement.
{"formula": "RbIO3", "space_group": "R3m", "property": "spin–orbit splittings at the band edges", "method": {"name": "r²SCAN with spin–orbit coupling", "program": "dft", "known_error": "In our tests on 11 semiconductors with no atom heavier than tellurium, r²SCAN's split-off energies were typically 5% under the measured ones (in Carrier and Wei, arXiv:cond-mat/0403409), while its gaps are usually too narrow, and its spin splittings have had only one test against measurement (Sakano et al., arXiv:1205.3005)."}, "notes": ["The bands, and so the gap, were made self-consistent with spin–orbit coupling, with no atom moved.", "Coordinates of k are in the reciprocal axes of the conventional cell.", "The remaining notes are on the crystal's structure and ground state.", "The gap in r²SCAN is typically 20 to 30% too narrow, by our tests.", "With spin–orbit coupling a gap in r²SCAN is usually too narrow, so it needn't be nearer the real one than the gap without."], "structure": {"cell": {"a": 6.404, "c": 7.915}, "sites": [["Rb", "3a", 0, 0, 0], ["I", "3a", 0, 0, 0.4878], ["O", "9b", 0.1445, 0.8555, 0.3796]], "relaxed_in": "r²SCAN", "starting_structure": "a calculated one from the Materials Project"}, "values": {"r²SCAN_gap_without_the_coupling_eV": 3.23, "r²SCAN_gap_with_the_coupling_eV": 3.01, "valence_top_at": "near k = (0.01, 0.92, 0.51)", "conduction_bottom_at": "near k = (0.03, 0.94, 0.5)", "valence_spin_splitting_meV": 60, "valence_spin_splitting_coefficient_α_eV_Å": 0.4, "conduction_spin_splitting_meV": 84, "conduction_spin_splitting_coefficient_α_eV_Å": 0.8}, "measured": ["Measured: optical gap 4.0 eV (at an unstated temperature)."], "ground_state": {"method": "r²SCAN", "program": "dft", "energy_above_hull_meV_per_atom": 0, "magnetic_order": "none"}, "notes_on_the_results": {"notes": ["Without the coupling, neither edge is a threefold level that lies clear of the other bands, so no split-off energy is given.", "Spins at the valence edge: the band's two branches lie 60 meV apart. The edge lies 0.080 Å⁻¹ from the zone-boundary point k = (0, 0, 1.5), where time reversal makes them meet, and 16 meV higher than the band there. Near that point they part by 2αk, with a linear coefficient α of 0.40 eV Å across [0 0 1] and next to nothing along it. The spins circle round the point at right angles to k, in Rashba's pattern. Their component along any one axis makes up at most 50% of their squared length, with each direction of k weighted by its splitting squared. Rashba's pattern makes up 100% of the spins' squared length, with the same weights.", "Spins at the conduction edge: the band's two branches lie 84 meV apart. The edge lies 0.055 Å⁻¹ from the zone-boundary point k = (0, 0, 1.5), where time reversal makes them meet, and 21 meV lower than the band there. Near that point they part by 2αk, with a linear coefficient α of 0.80 eV Å across [0 0 1] and next to nothing along it. The two branches carry next to no spin. What they have is about 2% of a full spin, and its share on one axis, 50%, doesn't count."]}, "run_times": {"this_property": ["r²SCAN+SOC single point with band energies (5 atoms, 108 k-points, with a search for the band edges over many further k-points): 8 s on 16 vCPUs (AMD EPYC)."]}}